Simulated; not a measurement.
{"formula": "RhIrPt2", "space_group": "P4/nmm", "property": "orbital make-up of the electronic states", "method": {"name": "r²SCAN, with Löwdin's projections of the states", "program": "our DFT code", "known_error": "In our tests on 61 crystals, our DFT code and VASP agreed within 0.05 eV on a centre and 1 point on a share nine times in ten, but another choice of orbitals often changes a share by 10 to 60% of itself, and typically moves a centre by 0.1 eV, or by 0.3 for an early metal's d and 0.7 for a metal's p."}, "notes": ["Our DFT code projects the states on free atoms' orbitals, made orthogonal by Löwdin's method, and our own script averages over energy, so counts and shares are approximate.", "A shell's centre is the mean energy of the middle 80% of its filled states, over all its element's atoms, and its marks are the means around their 10% and 90% points. Its count includes its share of the bonds, so a formally empty shell has one too.", "Energies are from the Fermi level, and states are counted down to −12 eV. A shell may have gaps between its marks, so its centre is a mean and needn't be a level. Weight in a distant band can pull a mark far out, and the centre too.", "Densities of states are of both spins, and are converged to about 5%, except beside narrow peaks and in dips. Those at the Fermi level are averaged over about 0.1 eV, so beside a steep edge they take in its tail.", "The rest of the states lies in shells that aren't named, such as most elements' outer s, or in no orbital, as between the atoms. Most metals' empty p shells aren't projected on, so their neighbours' counts and shares take in part of that weight.", "These states are calculated without spin–orbit coupling, which would split Ir 5d and Pt 5d."], "values": {"filled_shells": {"Rh 4d": {"electrons_per_atom": 8.2, "centre_eV": -3.08, "lower_mark_eV": -6.2, "upper_mark_eV": -0.7}, "Ir 5d": {"electrons_per_atom": 7.8, "centre_eV": -3.85, "lower_mark_eV": -6.7, "upper_mark_eV": -0.8}, "Pt 5d": {"electrons_per_atom": 8.9, "centre_eV": -3.77, "lower_mark_eV": -6.4, "upper_mark_eV": -0.9}}, "states_at_the_fermi_level_per_eV_per_atom": 1.22, "mean_states_per_eV_per_atom_in_ranges_from_the_fermi_level": {"−1.5 to 0 eV": 1.09, "−0.3 to 0 eV": 1.05, "0 to 0.3 eV": 1.54, "0 to 1.5 eV": 0.84}, "shares_at_the_fermi_level_percent": {"Pt 5d": 38, "Rh 4d": 29, "Ir 5d": 28, "the rest": 4}, "states_at_the_fermi_level_per_eV_per_atom_of_its_element": {"Rh 4d": 1.44, "Ir 5d": 1.37, "Pt 5d": 0.94}}, "structure": {"origin_choice": 2, "cell": {"a": 3.871, "c": 7.806}, "sites": [["Rh", "2c", 0.25, 0.25, 0.2387], ["Ir", "2a", 0.75, 0.25, 0], ["Pt", "2b", 0.75, 0.25, 0.5], ["Pt", "2c", 0.25, 0.25, 0.7578]], "relaxed_in": "r²SCAN", "starting_structure": "a calculated one from the Alexandria database"}, "ground_state": {"method": "r²SCAN", "program": "our DFT code", "energy_above_hull_meV_per_atom": 11, "magnetic_order": "none"}, "notes_on_the_results": {"notes": ["Within 1.5 eV of the Fermi level the density of states, per eV and atom and averaged over about 0.1 eV, is highest (1.64) at +0.25 eV. Within 1.5 eV of the Fermi level it is lowest (0.27) at the upper end of that range."]}, "run_times": {"this_property": ["Our DFT code, r²SCAN single point with density of states (8 atoms, 405 k-points, 2,601-point k-mesh for the density of states): 18 s on 16 vCPUs (Intel Xeon)."]}}